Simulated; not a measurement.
{"formula": "Hf2PdGa", "space_group": "P4/mmm", "property": "Bader charges", "method": {"name": "r²SCAN, with Bader's analysis of the density", "program": "our DFT code", "known_error": "In our tests on over 100 crystals, our DFT code's and VASP's mean charges of an element differed by 0.01 e in the median, and by about 0.3 e at most, in perchlorates, where our DFT code's match a calculation with all the electrons."}, "notes": ["A Bader charge is not an oxidation state: in a salt it's usually smaller, and in an alloy it also counts how the atoms share the space.", "Our own script averages the atoms' charges, and gives any maximum of the density on a bond between two like atoms of a non-metal or metalloid to those atoms.", "Electrons between the atoms, as in an electride, count as an atom's unless the density has a maximum there.", "The values leave out spin–orbit coupling."], "structure": {"cell": {"a": 3.039, "c": 7.739}, "sites": [["Hf", "2g", 0, 0, 0.2478], ["Pd", "1c", 0.5, 0.5, 0], ["Ga", "1d", 0.5, 0.5, 0.5]], "relaxed_in": "r²SCAN", "starting_structure": "a calculated one from the Alexandria database"}, "values": {"mean_charges_e": {"Hf": 1.18, "Pd": -1.3, "Ga": -1.06}, "mean_basin_volumes_Å3": {"Hf": 15.4, "Pd": 20.6, "Ga": 20.0}}, "ground_state": {"method": "r²SCAN", "program": "our DFT code", "energy_above_hull_meV_per_atom": 127, "magnetic_order": "none"}, "run_times": {"this_property": ["Our DFT code, r²SCAN single point with Bader charges (4 atoms, 2,904 k-points): 37 s on 4 vCPUs (Intel Xeon)."]}}